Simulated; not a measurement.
{"formula": "Ag2SnTeS2", "space_group": "Imm2", "property": "point defect", "of": {"defect": "N on S's site"}, "method": {"name": "HSE06 supercell at one k-point, with the atoms held where r²SCAN+rVV10 left them after a search in PBEsol, and corrected for its size", "program": "VASP 6.6.1, with our DFT code for the band gap and the permittivities, our DFT code for the step to the valence-band top, and pydefect 0.10.1 for the correction", "known_error": "Only two deep acceptors' levels were checked, which were 0.06 and 0.13 eV deeper than measured. Any check of this hybrid's levels against measurement, here or in the notes, used r²SCAN's step from the supercell's highest filled level to the valence-band top. None was repeated with the hybrid's own step, which is used here. That step is calculated in our DFT code, and is taken to be the same in VASP."}, "notes": ["Charges from +1 to −1 were calculated, in a supercell of 48 atoms whose images lie 10.5 Å apart. There, at one mean-value k-point, away from Γ, VASP relaxed eleven defect structures with PBEsol, and then, with r²SCAN+rVV10, the best at each charge that the defect held. A relaxation stops, often at its first step in the second functional, once it is predicted to gain under 4 meV more in the first or 8 meV in the second, and that gain is counted. One that runs out of steps may have up to 50 meV left. The size correction (after Kumagai and Oba) uses a static permittivity of 10.4 to 12.3 by axis, from our DFT code's perturbation theory with r²SCAN. That functional gives this crystal a direct gap of only 0.37 eV, so the permittivity is a rough one, from a coarse k-mesh that avoids the points of high symmetry.", "Only the nearest neighbours are listed, so longer bonds may be left out.", "The remaining notes are on the crystal's structure and ground state.", "r²SCAN+rVV10 puts Cu's and Ag's filled d levels too high, so such a compound's gap is typically 0.6 to 1.1 eV too narrow, and can close."], "caution": "Some of these results are doubtful; see the notes after them.", "values": {"host_band_gap_eV": 0.94, "stable_charges": null, "transition_levels": [{"charges": "0/-1", "above_valence_band_eV": 0.35, "below_conduction_band_eV": 0.59}]}, "structure": {"cell": {"a": 4.295, "b": 12.346, "c": 6.053}, "sites": [["Ag", "4d", 0, 0.3155, 0], ["Sn", "2a", 0, 0, 0.0825], ["Te", "2b", 0, 0.5, 0.284], ["S", "4d", 0, 0.1661, 0.286]], "relaxed_in": "r²SCAN+rVV10", "starting_structure": "a calculated one, made by putting other elements into a structure from the Materials Project or the Crystallography Open Database and relaxing it with the learned potential PET-OMat"}, "ground_state": {"method": "r²SCAN+rVV10", "program": "our DFT code", "energy_above_hull_meV_per_atom": 67, "magnetic_order": "none"}, "notes_on_the_results": {"notes": ["VASP then ran HSE06 on three of the defect's structures and on the perfect cell, with the atoms held. Those are the states that were stable in r²SCAN or might become so, and the hybrid hasn't tested any other charge. The valence-band top is the perfect cell's highest level, moved by HSE06's own step from its k-point to the true top, and the gap of 0.9 eV is HSE06's by our DFT code. These values leave out spin–orbit coupling, which hardly changes the ground state's gap. The step from the perfect cell's highest filled level to the valence-band top is 0.33 eV, by two HSE06 runs in our DFT code on r²SCAN+rVV10's structures: the perfect supercell at its one k-point, and the crystal's own cell on a k-mesh. Having only one k-point shifts that level, usually downwards through the exact exchange, and counting the step from it cancels that error.", "The level (0/−1) lies 0.35 eV above the valence-band top and 0.59 eV below the conduction-band bottom. It isn't known whether the defect can turn positive.", "Counting from the valence-band top, the study from r²SCAN+rVV10's energies, in the same gap, has (0/−1) at 0.54 eV.", "At a charge of −1, it has 1 Sn at 1.98 Å and 3 Ag at 2.18 Å, where S had 1 Sn at 2.39 Å and 3 Ag at 2.52 Å. At a charge of 0, with one unpaired electron and 37% of the atoms' spin on one N, it has 1 Sn at 2.01 Å and 3 Ag at 2.17 Å, where S had 1 Sn at 2.39 Å and 3 Ag at 2.52 Å, and lies 0.3 Å off the site.", "At a charge of +1, HSE06 leaves a force of 1.1 eV/Å, net of any in the perfect cell, on an atom of a localised state that misses being stable by 0.08 eV, so that state might gain up to some tenths of an eV by relaxing.", "With two or more holes, this defect may have a lower structure than the search found, since the atoms around it can then bond or move in more ways than were tried. So the values that this is likeliest to change aren't given, and the others are for the structures that were found."]}, "run_times": {"this_property": ["Our DFT code, r²SCAN single point, 2 runs (6 atoms): 9 s (72 k-points) and 19 s (243 k-points) on 4 vCPUs.", "Our DFT code, r²SCAN single point with band energies, 5 runs (6 atoms, 135 k-points): from 8 s (bands at 8 k-points) to 14 s (bands at 5 k-points) on 4 vCPUs, summing to 51 s.", "Our DFT code, HSE06 single point with band energies (6 atoms, 135 k-points, bands at 4 k-points): 50 s on 16 vCPUs (AMD EPYC).", "Our DFT code, HSE06 single point (6 atoms, 135 k-points): 38 s on 16 vCPUs (AMD EPYC).", "Our DFT code, r²SCAN DFPT permittivity and Born charges with their ground state (6 atoms, 48 k-points): 2.9 min on 4 vCPUs (Intel Xeon 6975P-C).", "Our DFT code, r²SCAN DFPT Γ-point phonons with their ground state (6 atoms, 48 k-points): 12 min on 4 vCPUs (Intel Xeon Platinum 8488C).", "pydefect, finite-size charge corrections, 17 runs: 2 to 5 s each on 4 vCPUs, summing to 42 s.", "Our DFT code, HSE06 single point of the perfect supercell for the step to the valence-band top (48 atoms, 1 k-point): 30 s on 16 vCPUs (Intel Xeon).", "Our DFT code, HSE06 single point with band edges for the step to the valence-band top (6 atoms, 120 k-points): 32 s on 16 vCPUs (Intel Xeon).", "Its runs, timed or not, include those on the perfect crystal, and the semilocal search for the defect's structures."]}}